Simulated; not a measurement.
{"film": "amorphous InGaZnO₄ (cooled at 3 K/ps)", "defect": "one added H", "method": "Plane-wave PAW DFT in VASP 6.6.1, with the potentials In_d, Ga_d_GW, Zn, O and H, at 450 eV, in a periodic amorphous cell of about 72 metal atoms, made self-consistent at the one k-point (¼, ¼, ¼). Each run begins with a rough one in PBEsol, which in a charged cell gives a BRMIX warning, as it starts from neutral atoms. Every run is a single point at a structure that r²SCAN relaxed in our DFT code, in a cell that a learned potential had quenched. A defect's structure is a minimum from a search about one site. It needn't be the lowest there, nor its charge the stable one. The cell has one defect for about 100 O, and a uniform background cancels any charge. Its O are matched to the perfect film's by the least movement, which also names any vacant site, and a distance from the defect is from the nearest of that site and its H. r²SCAN and LAK are meta-GGAs, and HSE06 is a screened hybrid. A shift is a core electron's binding energy, as XPS sees it, less its element's mean in the perfect cell. An initial-state shift has no hole, and is that of the depth of r²SCAN's 1s level, for the metals too. A shift with the hole comes from the cost in total energy of taking an electron from one atom's O 1s, In 3d, Ga 2p or Zn 2p shell and out of the cell, while the valence electrons relax, without spin, and the atoms and the other core electrons are held. That cost less the 1s level's depth is set against its mean over eight O, or two atoms of that metal, drawn at random from the perfect cell, and the difference is added to the initial-state shift. A defect's cell is aligned with the perfect one on the levels of the half of the atoms that lie furthest from the defect. The atoms described are any hydroxyl's O, the nearest metal to any H on metal and, where electrons are trapped, the nearby metal or pair of metals whose spheres gain most s electrons in r²SCAN. Beside an H, those must also match the metals that hold the electrons in our DFT code. If that leaves no O or no metal, the most changed one is added, which is that within 4 Å whose 1s level the defect moves most, up or down. In, Ga and Zn count as bonded to O within 2.65, 2.35 and 2.5 Å, and to H within 2.45, 2.2 and 2.25, and H to O within 1.3.", "film's_making": "The film is modelled by 8 cubic, periodic and stoichiometric cells of 168 atoms, with no surface and no hydrogen of their own. A learned potential cooled each from a melt, at 3 K/ps from 1,900 to 700 K, at no pressure. r²SCAN relaxed the cells to zero pressure, though a cube keeps a shear stress of about 1 GPa, and aged them: it put a vacancy (neutral, and +2) or a proton at each O, or a hydride beside each metal atom, relaxed, undid that and relaxed again, and kept any form that was over 0.04 eV lower with no O–O or metal–metal bond. A wider search can still find lower ones. A sputtered or ALD film isn't made so, and its structure may differ.", "known_errors": "An initial-state shift can have the wrong sign beside a defect: in our first 450 or so defects, r²SCAN's hole added 0.4 to 1.0 eV at a hydroxyl, and took 0.3 to 1.0 eV from a metal with trapped electrons, 0.2 ± 0.1 from a hydride's metal and 0.1 ± 0.2 from an O beside a vacancy. Beside a charged defect that was alone, with no free carriers, the shifts would be roughly 0.2 eV higher for each positive charge and lower for each negative one, which can be 100% of them, and that isn't added. The few drawn atoms leave the zero of the shifts with a hole unsure by about 0.04 eV, or 8% of a shift of 0.5 eV. In five defects' cells, a cutoff of 600 eV or four k-points moved r²SCAN's shifts by at most 0.01 eV, or 2% of their mean size. Between gases, such shifts were within about 5% of those of PySCF with all electrons, though each metal had only two or three gases. No larger cell was tried, and no second code has repeated a film.", "lab_check": "Against hydroxyls' measured O 1s shifts in eight crystalline hydroxides and oxyhydroxides, r²SCAN's were 14% (0.16 eV) off on average, mostly too small, which passes our bar of 25%. LAK's and HSE06's were 12% off. In amorphous InGaZnO₄, ZnGa₂O₄ and ZnAl₂O₄, seven separations of O 1s from a metal's line, less the same in that metal's own oxide, were 92% (0.23 eV) off in r²SCAN, which misses that bar, though the sources themselves scatter by 0.1 to 0.3 eV. The shifts of metal–metal bonds in GaSe and InSe had the right sign and were 33% too small, but are too few for a test. No shift at a vacancy or a hydride was checked.", "series": "XPS shifts: added H atoms in amorphous InGaZnO₄ (cooled at 3 K/ps)", "cell": {"name": "cell 7, site 105", "atoms_with_no_defect": "In24 Ga24 Zn24 O96", "side_Å": 12.9, "film's_density_g/cm³": 5.88}, "charge": "−1", "hydrogen_is": "H on metal", "atoms_within_4_Å_of_the_defect_or_described_below,_by_their_numbers_in_this_cell,_xyz_in_Å": "H 168: 0.00 0.00 0.00; Ga 38: 1.37 -0.03 -1.01; Zn 53: -1.22 -1.27 -0.63; O 113: 1.01 1.88 -0.87; O 87: 0.51 -1.84 -1.43; Ga 42: -0.69 2.28 -0.22; O 119: -1.40 -1.34 1.48; O 166: -1.95 1.49 0.86; Ga 40: -1.35 0.43 2.23; O 73: 2.92 -0.28 -0.07; O 89: -2.54 -0.04 -1.57; O 105: 1.70 -1.73 1.88; Ga 32: 0.04 -2.37 2.18; O 139: 0.18 0.82 3.12; O 151: 1.84 -0.12 -2.85; In 11: 2.11 0.09 2.77; O 110: -0.04 3.38 1.17; O 102: -1.63 2.61 -1.85; Zn 54: -3.59 0.75 0.01; Zn 70: 0.74 -3.65 -0.61; O 128: -2.29 -2.91 -1.27; Ga 24: 1.01 -1.85 -3.31; Ga 28: -2.24 1.19 -3.00; O 130: -0.20 -3.82 1.10; O 165: 2.85 1.98 1.99", "about_this_form": ["This form came from a search for H on metal, which usually isn't the lowest at this charge: in r²SCAN a hydroxyl beside a metal–metal bond is often lower."], "atoms": [{"line": "O 1s of atom 87", "is": "the most changed O within 4 Å", "neighbours_(and_how_many_O_each_metal_has)": "Ga at 1.94 Å (5 O), Zn at 2.00 Å (4 O), Zn at 2.00 Å (4 O), Ga at 2.05 Å (4 O)", "from_the_defect_Å": 2.39, "in_the_perfect_film": "Ga at 1.91 Å (4 O), Zn at 1.95 Å (4 O), Ga at 2.10 Å (5 O), Zn at 2.14 Å (4 O)", "moved_from_there_Å": 0.29, "initial-state_shift_in_r²SCAN_eV": -0.16, "of_which_the_change_from_the_perfect_film_eV": -0.75, "shift_with_the_hole_eV": {"r²SCAN": -0.26, "LAK": -0.29, "HSE06": -0.29}}, {"line": "Ga 2p of atom 38", "is": "the nearest metal to an H on metal", "neighbours": "O at 1.83, 1.90, 1.95 and 2.05 Å; H at 1.70 Å; nearest metal Zn at 2.90 Å", "from_the_defect_Å": 1.7, "in_the_perfect_film": "O at 1.79, 1.84, 1.86 and 1.91 Å; nearest metal Ga at 2.88 Å", "moved_from_there_Å": 0.22, "initial-state_shift_in_r²SCAN_eV": -0.04, "of_which_the_change_from_the_perfect_film_eV": -0.29, "shift_with_the_hole_eV": {"r²SCAN": -0.24, "LAK": -0.22, "HSE06": -0.25}}], "other_atoms_within_4_Å": {"columns": "the atom (and its neighbours), its distance from the defect in Å, its initial-state shift in r²SCAN, and the change in that from the perfect film, in eV", "rows": ["Zn 53 (4 O and 1 H, was 4 O) 1.87 0.36 -0.10", "O 113 (InGa2) 2.30 0.02 -0.59", "Ga 42 (4 O) 2.39 0.49 -0.08", "O 119 (InGa2Zn) 2.44 0.71 -0.15", "O 166 (Ga2Zn) 2.60 0.24 -0.08", "Ga 40 (4 O) 2.65 0.18 -0.05", "O 73 (In2Ga) 2.93 -0.32 -0.22", "O 89 (InGaZn2) 2.99 0.06 -0.07", "O 105 (In2Ga) 3.07 -0.26 -0.08", "Ga 32 (4 O) 3.21 -0.07 -0.03", "O 139 (InGaZn) 3.23 0.33 -0.05", "O 151 (InGa2Zn) 3.39 -0.18 -0.29", "In 11 (5 O) 3.48 0.29 0.00", "O 110 (InGa2) 3.58 0.21 -0.16", "O 102 (In2Ga2) 3.59 0.41 -0.08", "Zn 54 (4 O) 3.67 -0.13 -0.03", "Zn 70 (4 O) 3.77 -0.07 -0.32", "O 128 (InGaZn2) 3.91 0.21 -0.09", "Ga 24 (5 O) 3.92 -0.49 -0.36", "Ga 28 (5 O) 3.92 0.18 -0.06", "O 130 (Ga2Zn) 3.98 0.02 -0.09", "O 165 (In3Ga) 4.00 0.82 -0.03"]}, "initial-state_shifts_in_r²SCAN_of_the_cell's_96_O": {"mean_change_from_the_perfect_film_of_the_14_within_4_Å_eV": -0.2, "greatest_eV": {"here": 0.82, "at_the_same_sites_in_the_perfect_film": 0.86}, "number_over_+0.8_eV": {"here": 1, "at_the_same_sites_in_the_perfect_film": 2}}, "rough_addition_to_the_shifts_beside_the_defect_if_it_were_alone,_with_no_background_or_free_carriers,_as_a_point_charge_in_the_film's_calculated_static_permittivity_eV": -0.2, "mean_seconds_for_one_hole_on_16_vCPUs,_with_the_last_two_starting_from_r²SCAN's_orbitals": {"the start in PBEsol": 250, "r²SCAN": 526, "LAK": 575, "HSE06": 2294}, "run_times": ["r²SCAN ground state, with core levels and field gradients, in VASP, 2 runs (168 to 169 atoms): 938 to 1,044 s each on 16 vCPUs (AMD EPYC, Intel Xeon).", "single points with a core hole in r²SCAN, then LAK, then HSE06, in VASP, 2 runs (169 atoms): 3,200 to 4,091 s each on 16 vCPUs (AMD EPYC, Intel Xeon).", "LAK ground state, with core levels and field gradients, in VASP (169 atoms): 989 s on 16 vCPUs (AMD EPYC).", "HSE06 ground state, with core levels and field gradients, in VASP (169 atoms): 4,295 s on 16 vCPUs (AMD EPYC)."]}